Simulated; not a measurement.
{"formula": "Cu6CoO8", "space_group": "Fm-3m", "property": "magnetic ground state among collinear orders", "method": {"name": "r²SCAN+U (U = 3 eV on Cu and 2.3 eV on Co)", "program": "dft", "known_error": "On oxides and halides with a U in our tests, it told rightly whether a magnet has a net moment or is an antiferromagnet in 158 of 184, missed measured ordered moments by 0.3 μB on average, and gave an order to 10 of 11 that really have none. Its competing phases and elements may have used any of our builds. Put on one zero, their energies agreed within 0.13 meV per atom in nine of ten, but about one magnetic run in fifty ended in another state."}, "notes": ["The moments are spins alone, and a site's is that within a sphere whose radius is about 0.4 of its atom's shortest bond.", "The polarisation is averaged over about 0.1 eV."], "caution": "Some of these results are doubtful; see the notes after them.", "values": {"magnetic_order": "ferrimagnetic", "kind_of_order_is_decided_in_this_method": false, "net_moment_μB_per_formula_unit": 1.0, "magnetisation_T": 0.063, "site_moments_μB": {"Cu": 0.47, "Co": -2.6, "O": 0.1}, "spin_polarisation_at_fermi_level_percent": 100, "whole_band_gap_of_the_insulating_spin_eV": 0.99, "list_of_orders": [{"order": "the ground state's order (spins opposed in none of the Cu–Cu pairs at 3.19 Å and all of the Co–Cu pairs at 3.19 Å)", "energy_meV_per_magnetic_atom": -28}, {"order": "spins opposed in 1/3 of the Cu–Cu pairs at 3.19 Å and 5/6 of the Co–Cu pairs at 3.19 Å", "energy_meV_per_magnetic_atom": -22}, {"order": "spins opposed in 2/3 of the Cu–Cu pairs at 3.19 Å and 2/3 of the Co–Cu pairs at 3.19 Å", "energy_meV_per_magnetic_atom": -22}, {"order": "parallel spins", "energy_meV_per_magnetic_atom": 0}]}, "structure": {"cell": {"a": 9.028}, "sites": [["Cu", "24d", 0, 0.25, 0.25], ["Co", "4a", 0, 0, 0], ["O", "32f", 0.1403, 0.1403, 0.1403]], "relaxed_in": "r²SCAN+U (U = 3 eV on Cu and 2.3 eV on Co)", "starting_structure": "a calculated one, made by putting other elements into a structure from the Materials Project or the Crystallography Open Database and relaxing it with the learned potential PET-OMat"}, "ground_state": {"method": "r²SCAN+U", "program": "dft", "energy_above_hull_meV_per_atom": 90}, "notes_on_the_results": {"notes": ["By their coarse meshes of k-points, the list's energies can be several meV off.", "The magnetic order is undecided, since the lowest states are too close to rank with confidence. One of them has a net moment of 0.7 μB per formula unit, and the values are for another. Spins are opposed in all of the Co–Cu pairs at 3.19 Å and in none of the Cu–Cu pairs at 3.19 Å.", "This is the lowest state found from 22 collinear starts. The list's distances and energies, per Cu or Co atom, are from rougher runs with fewer k-points, on the structure relaxed from parallel spins. With the two compared states relaxed and with the full k-points, this state lies 30 meV per Cu or Co atom below parallel spins. The list leaves out further states, from −10.9 up.", "The Co ions lie on a symmetry axis and, by a rough count from the net moment, may have their d level partly filled. Uniform strains that split it led to no clearly lower state, but no run started from a Jahn–Teller distortion that alternates from ion to ion. So r²SCAN+U could have missed a gap that needs such a distortion, or an order of the orbitals or charges.", "The electrons with a U may settle in several states, and this is the lowest that a search found in this cell.", "It is a half-metal, with its gap in the minority spin.", "The crystal comes out as a metal with its U, which suits insulators: a U favours moments, and an order of charges or orbitals that would open a gap can be missed."]}}